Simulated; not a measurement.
{"formula": "Ag2GaAlTe4", "space_group": "I-4", "property": "Raman spectrum", "method": {"name": "harmonic modes at Γ, from force constants by displacements in r²SCAN+rVV10, and Born charges and Raman tensors by perturbation theory in r²SCAN, with Placzek's formula for a powder's areas at 532 nm and 300 K, off resonance", "program": "The DFT code, with our own scripts for the modes, their symmetries and their areas", "known_error": "In our tests on 40 insulators, half of 110 measured Raman lines were met within 1.4%, and nine in ten within 7%; the line of largest area was the one that is measured strongest in 8 of 10 crystals (whose spectra we took from memory), and no efficiency was set against a measured one."}, "notes": ["Strongest means of largest area. Widths aren't calculated, and a narrow line may stand taller.", "Only a few kinds of bond are examined in naming a mode's motion, so it may also stretch others.", "The values leave out spin–orbit coupling.", "The remaining notes are on the crystal's structure and ground state.", "r²SCAN+rVV10 puts Cu's and Ag's filled d levels too high, so such a compound's gap is typically 0.6 to 1.1 eV too narrow, and can close.", "With spin–orbit coupling a gap in r²SCAN+rVV10 is usually too narrow, so it needn't be nearer the real one than the gap without."], "caution": "Some of these results are doubtful; see the notes after them.", "structure": {"cell": {"a": 6.339, "c": 12.021}, "sites": [["Ag", "2a", 0, 0, 0], ["Ag", "2c", 0, 0.5, 0.25], ["Ga", "2b", 0, 0, 0.5], ["Al", "2d", 0, 0.5, 0.75], ["Te", "8g", 0.2305, 0.25, 0.6254]], "relaxed_in": "r²SCAN+rVV10", "starting_structure": "a calculated one from the Open Quantum Materials Database"}, "values": {"lines_allowed_by_symmetry": 15, "strongest_line_cm-1": 130, "strongest_line_percent_of_area": 58, "strongest_line_efficiency_1e-9_per_cm_per_sr": 7000, "total_efficiency_1e-9_per_cm_per_sr": 12000, "lines": [{"frequency_cm-1": 28, "symmetry": "E", "area_percent_of_strongest": null, "kinetic_energy_and_motion": "Ag 54%, Te 43%"}, {"frequency_cm-1": 53, "symmetry": "B", "area_percent_of_strongest": 3, "kinetic_energy_and_motion": "Ag 45%, Te 36%, Ga 17%"}, {"frequency_cm-1": 58, "symmetry": "B", "area_percent_of_strongest": 4, "kinetic_energy_and_motion": "Ag 64%, Te 31%"}, {"frequency_cm-1": 70, "symmetry": "E", "area_percent_of_strongest": 8, "kinetic_energy_and_motion": "Te 56%, Ag 22%, Ga 16%"}, {"frequency_cm-1": 118, "symmetry": "E", "area_percent_of_strongest": 13, "kinetic_energy_and_motion": "Ag 56%, Te 36%"}, {"frequency_cm-1": 124, "symmetry": "A", "area_percent_of_strongest": 8, "kinetic_energy_and_motion": "Te 100%"}, {"frequency_cm-1": 130, "symmetry": "A", "area_percent_of_strongest": 100, "kinetic_energy_and_motion": "Te 100%"}, {"frequency_cm-1": 130, "symmetry": "B", "area_percent_of_strongest": 8, "kinetic_energy_and_motion": "Te 58%, Ag 34%"}, {"frequency_cm-1": 136, "symmetry": "B", "area_percent_of_strongest": 7, "kinetic_energy_and_motion": "Te 67%, Ag 31%"}, {"frequency_cm-1": 138, "symmetry": "E", "area_percent_of_strongest": 13, "kinetic_energy_and_motion": "Te 58%, Ag 41%"}, {"frequency_cm-1": 146, "symmetry": "A", "area_percent_of_strongest": 8, "kinetic_energy_and_motion": "Te 100%"}, {"frequency_cm-1": 201, "symmetry": "B", "area_percent_of_strongest": 1, "kinetic_energy_and_motion": "Ga 65%, Te 35%; stretches Ga–Te"}, {"frequency_cm-1": 201, "symmetry": "E", "area_percent_of_strongest": "<1", "kinetic_energy_and_motion": "Ga 67%, Te 33%; stretches Ga–Te"}, {"frequency_cm-1": 302, "symmetry": "B", "area_percent_of_strongest": "<1", "kinetic_energy_and_motion": "Al 87%; stretches Al–Te"}, {"frequency_cm-1": 306, "symmetry": "E", "area_percent_of_strongest": 1, "kinetic_energy_and_motion": "Al 88%; stretches Al–Te"}], "optical_modes_by_where_symmetry_allows_them": {"Raman": "3A", "Raman and infrared": "6B + 6E"}, "mean_electronic_permittivity": 8.66}, "ground_state": {"method": "r²SCAN+rVV10", "program": "dft", "energy_above_hull_meV_per_atom": 1, "magnetic_order": "none"}, "notes_on_the_results": {"notes": ["Its lines under 50 cm⁻¹ aren't counted among the strongest, in the shares or in the efficiencies. They lie close to the laser's own line, and their areas go nearly as the inverse square of an unsure frequency. As calculated, and in percent of the strongest line above 50 cm⁻¹, the area is 5 at 28 cm⁻¹.", "In the vibration at 130 cm⁻¹, with the largest move of an atom taken as 0.1 Å, the first-order changes of length include +0.05 Å for Al–Te (2.62 Å long), +0.06 Å for Ga–Te (2.63 Å long) and −0.07 to −0.05 Å for Ag–Te (2.77 to 2.78 Å long).", "For the three strongest lines above 50 cm⁻¹, the sites with at least 15% of the kinetic energy are: Te (100%) in the A line at 130 cm⁻¹; Te (58%), Ag2 (22%) and Ag1 (20%) in the E line at 138 cm⁻¹; Te (36%), Ag1 (28%) and Ag2 (28%) in the E line at 118 cm⁻¹. An element's sites are numbered in the structure's order.", "With a least direct gap of only 1.19 eV in r²SCAN+rVV10, the Raman strengths are rough, and in our test a gap of 1.2 eV gave ZnO the wrong strongest line. They grow fast as a gap narrows, so any error in the gap shows in them, and a laser of 2.33 eV that is near the real gap, or above it, gives other strengths, by resonance.", "Polar modes are given at their transverse frequencies, with only the Raman area that is scattered within about 15 cm⁻¹ of those. Their longitudinal and oblique waves scatter at other frequencies, up to 316 cm⁻¹, and are left out of the lines, the total and the shares.", "A separate calculation of its harmonic spectrum, by frozen waves, found no imaginary mode at its own wavevectors."]}, "run_times": {"this_property": ["r²SCAN+rVV10 finite-difference Γ-point phonons with their ground state (8 atoms, 5×5×5 k-mesh): 94 s on 16 vCPUs (AMD EPYC).", "r²SCAN DFPT permittivity and Born charges with their ground state (8 atoms, 5×5×5 k-mesh, 7×7×7 k-mesh for the density and further k-points of its own for the field's response): 50 s on 16 vCPUs (AMD EPYC).", "r²SCAN DFPT Raman tensors and χ⁽²⁾ with their ground state (8 atoms, 4×4×4 k-mesh, 9×9×9 k-mesh for the density and further k-points of its own for the field's response): 13 min on 16 vCPUs (AMD EPYC).", "Together these used 4.0 vCPU-hours."]}}